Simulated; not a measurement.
{"formula": "In4P6N12S", "space_group": "Cm", "property": "vacancy", "of": {"defect": "In vacancy", "site": ["In", "2a", 0, 0, 0], "charge": 0}, "method": {"name": "r²SCAN supercell, relaxed in a fixed cell", "program": "dft", "known_error": "In 25 pure metals the vacancy's energy was 0.3 eV from the measured one on average and up to 1.1 eV off, and five vacancies other than O's in compounds with a gap were 0.2 to 1.1 eV too low; no alloy or metallic compound was checked, and of magnetic compounds only two oxides, whose O vacancies were 0.3 and 0.9 eV too high."}, "notes": ["It is in a supercell of 92 atoms that repeats every 11.8 Å.", "Only the neutral defect was calculated, though in a crystal with a gap a charged one may cost less.", "An element's sites are numbered in the order in which the structure lists them."], "caution": "Some of these results are doubtful; see the notes after them.", "values": {"formation_energy_with_its_atom_put_in_its_element_eV": -1.17, "the_same_with_no_atom_moved_eV": -0.22, "element_as": "tetragonal In (space group I4/mmm)", "change_of_net_moment_muB": 1.0}, "structure": {"cell": {"a": 8.761, "b": 11.807, "c": 7.432, "beta": 126.12}, "sites": [["In", "2a", 0, 0, 0], ["In", "2a", 0.2302, 0, 0.534], ["In", "4b", 0.2799, 0.3238, 0.2581], ["P", "4b", 0.0848, 0.3749, 0.4992], ["P", "4b", 0.3357, 0.1283, -0.0034], ["P", "4b", 0.4539, 0.2558, 0.7496], ["N", "2a", 0.2679, 0, 0.9666], ["N", "2a", 0.5191, 0, 0.5138], ["N", "4b", 0.0229, 0.337, 0.249], ["N", "4b", 0.1683, 0.211, 0.9675], ["N", "4b", 0.3134, 0.3643, 0.6621], ["N", "4b", 0.379, 0.1533, 0.8181], ["N", "4b", 0.4609, 0.2173, 0.5388], ["S", "2a", 0.7154, 0, 0.0677]], "relaxed_in": "r²SCAN", "starting_structure": "a guess, made by putting other elements into another crystal's structure, and relaxing or resizing it with learned potentials"}, "ground_state": {"method": "r²SCAN", "program": "dft", "energy_above_hull_meV_per_atom": 80, "magnetic_order": "none"}, "notes_on_the_results": {"notes": ["Of the sites that DFT relaxed, the cheapest is In1. Since its energy is below zero, the perfect crystal would give up some In to the element. In the unrelaxed cell, electrons or holes crowd the bands, for which our own rough estimate has taken 0.19 eV off. Without such corrections, relaxing gains 1.14 eV.", "Relaxing moves the nearest atoms: 5 N by between 0.06 Å inwards and 0.09 Å outwards; 1 S by 0.70 Å inwards. The only distance that shortens by 0.4 Å or more, to under 3.6 Å, is In–S, from 3.73 to 3.20 Å.", "The crystal's gap in r²SCAN is 0.99 eV, and the vacancy leaves 1.0 empty states in it, about 0.5 eV above the valence band.", "Many real oxides, nitrides and halides trap a hole on one or two anions beside a cation's vacancy, and a functional without exact exchange tends to spread it. So such a vacancy's empty levels may lie much deeper in the gap, and nothing here shows that it is a shallow acceptor.", "A learned potential (PET-OMat) gave DFT its first guesses, and found no other low minimum by pushing the atoms around this vacancy. From the undistorted crystal, DFT reached the same energy. 16 further starting structures for DFT, on two of the sites, had a new bond between two of the vacancy's anions, or one anion moved into the empty site. Those gave no clearly lower form. Also relaxed: In1 from a starting structure with an anion in the empty site, 0.08 eV higher (its largest move is S's 0.73 Å and its shortest new contact is In–S at 3.21 Å); In1 from a starting structure with an anion in the empty site, 0.28 eV higher (its largest move is S's 2.54 Å and its shortest new contact is In–S at 2.42 Å); In3 from its first guess, 0.65 eV higher (its largest move is S's 0.69 Å and its shortest new contact is In–S at 3.25 Å); In3 from a starting structure with an anion in the empty site, 0.79 eV higher; In3 from a starting structure with an anion in the empty site, 4.16 eV higher; In3 from a starting structure with an anion in the empty site, 4.87 eV higher; In3 from a starting structure with an anion in the empty site, 5.10 eV higher. A further site was relaxed only with that potential, which can't rule out In2.", "The remaining notes are on the crystal's structure and ground state.", "At its size, the gap in r²SCAN is typically 20 to 40% too narrow, by our tests, and can be under half the real one."]}, "run_times": {"this_property": ["The learned potential PET-OMat, relaxations of a supercell with a vacancy (91 atoms, 3 defect positions): 4.4 min on 16 vCPUs (AMD EPYC).", "r²SCAN relaxation in a fixed cell, 41 runs (6 k-points): from 33 s (92 atoms, 7 steps) to 2.0 min (91 atoms, 22 steps) on 16 vCPUs (AMD EPYC), summing to 47 min.", "r²SCAN single point, 45 runs (91 atoms, spin-polarised): from 24 s to 88 s (both of those: 6 k-points) on 16 vCPUs (AMD EPYC), summing to 28 min.", "r²SCAN single point, 2 runs (23 atoms): 15 s (24 k-points) and 26 s (4×4×4 k-mesh) on 4 vCPUs (AMD EPYC).", "Together these used 21 vCPU-hours.", "Its runs, timed or not, include those on the perfect crystal, but not any shared ones behind its element's energy."]}}